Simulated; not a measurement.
{"material": "amorphous SiO₂/largely crystalline HfO₂ with an oxide layer of 75% Pr and 25% Gd", "family": "dipole layers between amorphous silica and largely crystalline hafnia", "design": {"dopant": "Pr", "codopant": "Gd", "share": 25}, "added_cations_1e14_per_cm2": {"Gd": 1.81, "Pr": 5.44}, "method": "Learned potentials made this structure. NEP89 quenched the two films, and PET-MAD relaxed them, and then, with every mass set to 25 u, melted the middle of the stack at 5000 K, held it at 3200 K for 4.5 ps, cooled it to 1400 K in 9 ps and then to 100 K, and relaxed it. r²SCAN in VASP at 420 eV (PAW, Γ point, dipole correction) then relaxed it for up to 12 steps, towards 0.12 eV/Å. Atoms tagged 0 stayed where the potentials put them, and those tagged 2 moved as one body. A threshold shift is the vacuum step of a blank, which is the same stack with a layer of HfO₂, less this stack's. The learned potential is poor for open 4f shells, so it melted Y in place of Gd, and only the DFT relaxation tells the two apart. There Gd is trivalent, with its 4f electrons held in the core, so their levels are left out of the gap. The learned potential is poor for open 4f shells, so it melted La in place of Pr, and only the DFT relaxation tells the two apart. There Pr is trivalent, with its 4f electrons held in the core, so their levels are left out of the gap. Our DFT code has no PAW file of Eu, Gd or Yb with 4f in the core, so VASP calculated these cells. The undoped ones are our DFT code's.", "check_against_measurements": "This method missed its check: for six elements, differences between mean shifts were 0.32 V off, where 0.25 was allowed and predicting no change gives 0.44. That supports a large change's direction, and not its size. The other quantities are unchecked. Measured with Gd alone, in other stacks: about −0.35 V from a cap of unknown dose, though +0.11 V without the gate's silicon overlayer (Caraveo-Frescas et al., Applied Physics Letters, 2012). No measured shift was compared for Pr.", "limits": "There is no silicon channel, gate metal or fixed charge, and the layer was put at the interface by hand. The potentials have no explicit long-range electrostatics. PET-MAD's energies favour large dipoles more than r²SCAN's do, so it probably exaggerates differences between layers. The slab's free faces can set its gap. The melt's height is fixed by an assumed volume for each oxide, which the added thickness mostly repeats.", "note": "This is one small glass. Its step scatters from glass to glass by 0.6 to 1.2 V, depending on the layer, so only the mean of many is a prediction. A state's shares are of its weight inside VASP's PAW spheres, and another division would give other shares.", "caution": "Some of these results are doubtful; see the notes after them.", "zero_of_the_shifts": "The blank only adds HfO₂ to HfO₂, which should shift nothing, yet its vacuum step lies 0.26 ± 0.05 V from that of the stack with no layer, for an unknown cause. So the zero of these shifts is unsure by about that much, and those from the blank were mostly more negative than the measured ones.", "threshold_shift_of_all_cells_V": {"mean": -0.551, "standard_error": 0.065, "cells": 128, "mean_from_the_stack_with_no_layer": -0.287}, "r2SCAN": {"vacuum_step_hafnia_less_silica_eV": 0.923, "slab_gap_eV": 3.047, "highest_filled_state_shares": {"O": 0.95, "Si": 0.0, "Hf": 0.05, "Pr": 0.0, "Gd": 0.0}, "lowest_empty_state_shares": {"O": 0.6, "Si": 0.33, "Hf": 0.01, "Pr": 0.04, "Gd": 0.02}, "threshold_shift_V": -2.511, "largest_force_left_eV_per_angstrom": 0.09, "dopants": {"Gd": {"effective_coordination_number": 6.05, "oxygen_bond_angstrom": 2.343, "share_of_its_oxygens_on_Si": 0.42, "share_of_its_oxygens_on_Hf": 0.67}, "Pr": {"effective_coordination_number": 5.33, "oxygen_bond_angstrom": 2.424, "share_of_its_oxygens_on_Si": 0.5, "share_of_its_oxygens_on_Hf": 0.69}}, "Si_O_Si_bridges": 37, "oxygens_on_one_Si": 21, "O_O_bonds": 0}, "structure_from_the_learned_potentials": {"cell_angstrom": [10.5, 10.5, 29.0], "elements": "O Si O O Si O O O O O O O Si Si O O Si Si O O Si O O O O O O Si Si O Si Si O Si Si Si O Si O O O Si Si O O O O O Si Si O O Si Si O O O O O O Si O O O O Si O O O O Si O O O O Hf O O Hf O O O O O O O Hf O O O O O O Hf O O O O Hf O O O Hf Hf O O Hf Hf O O O O O O O O Hf O Hf O Hf Hf O Hf O Hf O Hf O Hf Hf O Hf O O Hf O Hf Hf O O Hf O Hf O O O O O O Pr O O Pr Pr Pr O O Gd Pr Pr Gd O O", "tags": "11101010001001110000010010011111101100010101111100010010000101001011001012222211221111222121212211221211112221111112122212222121211121212221121111111111111111111111", "positions_angstrom": [[5.027, 3.208, 16.852], [1.863, 8.317, 11.792], [8.389, 8.254, 12.188], [10.174, 3.996, 5.065], [3.737, 4.151, 9.404], [6.128, 1.006, 5.543], [4.592, 2.928, 9.947], [4.032, 7.667, 8.167], [0.287, 7.834, 7.381], [8.171, 8.088, 7.731], [5.277, 10.28, 12.222], [9.475, 1.37, 5.457], [5.433, 10.312, 6.438], [0.872, 3.488, 10.698], [9.574, 8.621, 9.779], [7.136, 9.51, 10.414], [9.619, 8.668, 8.131], [2.504, 10.096, 6.699], [2.319, 4.42, 5.444], [2.261, 8.677, 5.897], [0.765, 8.012, 5.837], [7.015, 6.574, 9.867], [1.303, 0.606, 6.326], [10.314, 9.224, 5.226], [5.829, 5.2, 11.982], [5.412, 8.695, 6.12], [7.575, 3.194, 5.367], [4.081, 3.728, 15.606], [5.617, 9.284, 11.025], [4.285, 3.435, 13.993], [5.647, 6.198, 10.737], [0.525, 0.727, 11.866], [10.194, 4.148, 9.692], [4.936, 7.294, 6.863], [6.994, 0.936, 14.634], [3.015, 0.63, 19.218], [6.409, 2.52, 7.67], [6.594, 1.3, 8.731], [6.242, 6.45, 7.31], [2.255, 4.119, 10.145], [8.523, 5.543, 8.289], [8.646, 9.329, 11.018], [10.264, 0.127, 6.11], [7.077, 1.59, 10.15], [0.425, 4.056, 12.147], [2.357, 8.045, 10.242], [7.29, 2.01, 13.43], [4.46, 5.592, 9.816], [9.132, 2.937, 5.774], [0.816, 5.0, 5.698], [6.099, 10.469, 7.92], [1.577, 9.955, 11.868], [6.217, 2.586, 6.044], [9.75, 4.507, 8.163], [4.36, 5.365, 15.546], [9.269, 3.171, 7.378], [0.504, 5.069, 7.296], [4.152, 6.164, 5.986], [0.719, 6.55, 5.133], [4.531, 9.6, 9.862], [3.755, 4.588, 6.217], [7.94, 1.502, 15.863], [2.544, 9.824, 8.291], [3.454, 4.271, 7.78], [0.573, 7.44, 12.215], [7.463, 6.754, 8.302], [0.868, 1.856, 10.71], [9.536, 0.09, 11.52], [3.888, 0.28, 6.297], [4.923, 3.544, 5.718], [3.352, 8.744, 9.179], [9.679, 10.195, 7.573], [9.099, 5.955, 18.082], [2.895, 2.429, 21.914], [0.169, 2.42, 22.109], [4.299, 7.67, 22.405], [2.927, 0.672, 23.866], [8.179, 0.672, 23.866], [1.047, 3.646, 14.216], [9.88, 7.566, 20.26], [0.163, 5.917, 22.114], [8.173, 4.171, 23.88], [9.826, 2.66, 18.162], [7.01, 4.038, 19.022], [1.192, 0.354, 16.985], [3.709, 8.278, 16.122], [9.546, 4.167, 22.405], [2.923, 4.169, 23.875], [0.488, 0.666, 23.924], [6.37, 8.676, 17.167], [2.887, 5.915, 21.917], [4.321, 7.685, 20.33], [8.136, 5.915, 21.919], [7.944, 5.646, 19.796], [8.146, 2.431, 21.919], [0.17, 9.415, 22.106], [1.505, 8.333, 18.956], [4.336, 0.83, 20.177], [1.637, 2.42, 23.497], [8.176, 7.668, 23.87], [9.312, 4.207, 20.32], [5.735, 7.675, 23.935], [0.007, 9.528, 19.764], [8.174, 7.813, 17.388], [3.524, 9.945, 18.21], [4.655, 6.209, 18.108], [4.299, 4.171, 22.404], [6.888, 2.423, 23.502], [5.416, 9.42, 22.113], [4.475, 4.14, 20.172], [9.491, 9.197, 18.067], [1.849, 5.315, 19.115], [7.237, 7.416, 19.25], [9.369, 0.668, 20.268], [7.649, 9.941, 14.294], [0.485, 7.668, 23.929], [5.19, 2.78, 18.831], [5.739, 0.671, 23.927], [9.551, 7.666, 22.402], [5.732, 4.171, 23.933], [2.045, 8.901, 17.005], [4.305, 0.673, 22.401], [2.924, 7.668, 23.872], [6.883, 5.92, 23.505], [5.42, 2.424, 22.112], [3.632, 5.902, 19.734], [5.412, 5.923, 22.118], [5.266, 7.012, 16.427], [2.894, 9.419, 21.916], [0.483, 6.595, 18.704], [1.196, 2.246, 17.374], [6.724, 1.511, 19.104], [1.636, 9.416, 23.497], [5.562, 7.599, 14.276], [8.146, 9.418, 21.917], [8.47, 2.387, 19.717], [0.482, 4.167, 23.931], [9.556, 0.668, 22.399], [6.886, 9.42, 23.499], [1.503, 0.447, 19.719], [10.247, 4.792, 15.095], [1.632, 5.915, 23.501], [0.09, 2.417, 15.686], [7.634, 7.812, 14.191], [2.477, 3.298, 15.898], [9.147, 8.177, 15.505], [2.036, 5.372, 13.948], [3.06, 2.101, 18.421], [1.036, 7.057, 16.825], [5.399, 0.782, 14.843], [4.009, 9.621, 14.196], [1.352, 9.077, 15.054], [0.604, 1.447, 13.312], [9.337, 6.085, 11.561], [9.974, 0.107, 15.2], [8.58, 3.72, 16.281], [3.046, 7.899, 12.811], [5.347, 7.685, 11.35], [4.116, 5.921, 13.434], [5.683, 9.31, 19.411], [5.553, 2.352, 12.114], [0.488, 6.916, 14.665], [8.712, 6.22, 13.587], [7.225, 6.485, 16.014]]}, "structure_after_r2SCAN": {"cell_angstrom": [10.5, 10.5, 29.0], "elements": "O Si O O Si O O O O O O O Si Si O O Si Si O O Si O O O O O O Si Si O Si Si O Si Si Si O Si O O O Si Si O O O O O Si Si O O Si Si O O O O O O Si O O O O Si O O O O Si O O O O Hf O O Hf O O O O O O O Hf O O O O O O Hf O O O O Hf O O O Hf Hf O O Hf Hf O O O O O O O O Hf O Hf O Hf Hf O Hf O Hf O Hf O Hf Hf O Hf O O Hf O Hf Hf O O Hf O Hf O O O O O O Pr O O Pr Pr Pr O O Gd Pr Pr Gd O O", "tags": "11101010001001110000010010011111101100010101111100010010000101001011001012222211221111222121212211221211112221111112122212222121211121212221121111111111111111111111", "positions_angstrom": [[5.363, 3.217, 16.729], [1.958, 8.36, 11.781], [8.452, 8.221, 12.139], [10.174, 3.996, 5.065], [3.789, 4.093, 9.392], [6.128, 1.006, 5.543], [4.652, 2.849, 9.886], [4.032, 7.667, 8.167], [0.287, 7.834, 7.381], [8.171, 8.088, 7.731], [5.368, 10.26, 12.172], [9.475, 1.37, 5.457], [5.433, 10.312, 6.438], [0.911, 3.492, 10.681], [9.615, 8.583, 9.765], [7.18, 9.453, 10.371], [9.619, 8.668, 8.131], [2.504, 10.096, 6.699], [2.319, 4.42, 5.444], [2.261, 8.677, 5.897], [0.765, 8.012, 5.837], [7.066, 6.589, 9.86], [1.303, 0.606, 6.326], [10.314, 9.224, 5.226], [5.988, 5.156, 11.92], [5.412, 8.695, 6.12], [7.575, 3.194, 5.367], [4.378, 3.749, 15.526], [5.665, 9.24, 10.988], [4.568, 3.453, 13.914], [5.718, 6.156, 10.702], [0.561, 0.728, 11.821], [10.228, 4.172, 9.685], [4.936, 7.294, 6.863], [7.302, 0.992, 14.486], [3.394, 0.693, 19.102], [6.409, 2.52, 7.67], [6.594, 1.3, 8.731], [6.242, 6.45, 7.31], [2.314, 4.077, 10.135], [8.523, 5.543, 8.289], [8.692, 9.316, 10.99], [10.264, 0.127, 6.11], [7.169, 1.557, 10.121], [0.49, 4.083, 12.129], [2.415, 8.015, 10.236], [7.567, 1.982, 13.211], [4.527, 5.528, 9.804], [9.132, 2.937, 5.774], [0.816, 5.0, 5.698], [6.099, 10.469, 7.92], [1.635, 9.981, 11.766], [6.217, 2.586, 6.044], [9.75, 4.507, 8.163], [4.643, 5.392, 15.474], [9.269, 3.171, 7.378], [0.504, 5.069, 7.296], [4.152, 6.164, 5.986], [0.719, 6.55, 5.133], [4.567, 9.586, 9.843], [3.755, 4.588, 6.217], [8.216, 1.626, 15.702], [2.544, 9.824, 8.291], [3.454, 4.271, 7.78], [0.675, 7.47, 12.188], [7.463, 6.754, 8.302], [0.875, 1.867, 10.666], [9.584, 0.075, 11.466], [3.888, 0.28, 6.297], [4.923, 3.544, 5.718], [3.369, 8.749, 9.176], [9.679, 10.195, 7.573], [9.474, 6.021, 17.965], [3.341, 2.484, 21.743], [0.615, 2.476, 21.938], [4.745, 7.725, 22.233], [3.373, 0.727, 23.694], [8.625, 0.728, 23.695], [1.236, 3.649, 14.162], [10.259, 7.625, 20.107], [0.609, 5.972, 21.942], [8.619, 4.226, 23.709], [10.183, 2.717, 18.074], [7.428, 4.078, 18.819], [1.52, 0.413, 16.956], [4.024, 8.252, 16.094], [9.992, 4.222, 22.234], [3.369, 4.224, 23.704], [0.934, 0.721, 23.753], [6.713, 8.7, 17.054], [3.332, 5.97, 21.746], [4.729, 7.724, 20.166], [8.582, 5.97, 21.748], [8.322, 5.695, 19.665], [8.592, 2.486, 21.748], [0.616, 9.47, 21.934], [1.875, 8.378, 18.858], [4.751, 0.898, 20.015], [2.083, 2.475, 23.326], [8.622, 7.723, 23.699], [9.692, 4.275, 20.162], [6.18, 7.73, 23.763], [0.384, 9.592, 19.632], [8.521, 7.852, 17.305], [3.891, 10.002, 18.085], [5.106, 6.159, 18.018], [4.745, 4.226, 22.233], [7.334, 2.478, 23.33], [5.862, 9.475, 21.942], [4.893, 4.185, 20.028], [9.858, 9.254, 17.919], [2.252, 5.378, 18.959], [7.635, 7.483, 19.152], [9.777, 0.732, 20.11], [7.979, 9.989, 14.238], [0.93, 7.724, 23.758], [5.573, 2.817, 18.704], [6.185, 0.726, 23.756], [9.997, 7.721, 22.23], [6.178, 4.226, 23.762], [2.38, 8.963, 16.933], [4.751, 0.728, 22.23], [3.37, 7.723, 23.701], [7.329, 5.976, 23.334], [5.866, 2.479, 21.94], [4.023, 5.939, 19.618], [5.858, 5.978, 21.947], [5.599, 7.016, 16.36], [3.339, 9.474, 21.745], [0.864, 6.648, 18.601], [1.546, 2.305, 17.302], [7.113, 1.557, 18.969], [2.082, 9.471, 23.326], [5.841, 7.661, 14.214], [8.591, 9.474, 21.746], [8.843, 2.435, 19.612], [0.928, 4.222, 23.76], [10.002, 0.723, 22.228], [7.332, 9.475, 23.328], [1.897, 0.482, 19.635], [10.519, 4.836, 15.063], [2.078, 5.97, 23.33], [0.405, 2.445, 15.647], [7.908, 7.859, 14.163], [2.774, 3.325, 15.807], [9.461, 8.229, 15.416], [2.275, 5.317, 13.817], [3.416, 2.159, 18.306], [1.366, 7.134, 16.735], [5.695, 0.844, 14.673], [4.281, 9.602, 14.203], [1.712, 9.199, 14.998], [0.69, 1.436, 13.267], [9.463, 6.091, 11.536], [10.256, 0.144, 15.252], [8.883, 3.79, 16.32], [3.139, 7.971, 12.814], [5.363, 7.639, 11.309], [4.33, 5.973, 13.375], [6.048, 9.372, 19.269], [5.695, 2.303, 12.13], [0.768, 6.948, 14.586], [8.943, 6.244, 13.59], [7.55, 6.502, 15.967]]}, "notes_on_the_results": {"known_limit": "Where our DFT code holds a lanthanide's 4f shell in the core, it uses pslibrary's PAW files with an added f projector. That projector was set by agreement with VASP, so a repeat in VASP isn't wholly independent. "}, "run_times": ["melt and quench of 2 cells with the learned potential PET-MAD, 64 runs (164 atoms): 1,934 to 5,823 s each on 4 vCPUs (AMD EPYC, Intel Xeon).", "r²SCAN relaxation in VASP, 128 runs (164 atoms): 898 to 4,539 s each on 16 vCPUs (AMD EPYC, Intel Xeon).", "HSE06 single point in VASP, 4 runs (164 atoms): 1,324 to 2,390 s each on 16 vCPUs (AMD EPYC, Intel Xeon)."]}